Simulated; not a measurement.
{"formula": "Ba2La(CO3)3F", "space_group": "P2_1/m", "property": "lattice thermal conductivity", "of": {"temperature_K": 600}, "method": {"name": "the phonons' Boltzmann equation with three-phonon, four-phonon and isotope scattering, and wave-like tunnelling between branches, on forces from r²SCAN", "program": "The DFT code, phono3py 4.13 and FourPhonon 1.3, with our own scripts for the force constants", "known_error": "In our tests near 300 K, some in PBEsol, crystals that were too anharmonic for this method or had imaginary modes came out at 0.3 to 4 times the measured value."}, "notes": ["The crystal is taken as perfectly ordered, and any mixing of its elements on one kind of site, as in a solid solution, would usually lower the conductivity, and greatly if their masses differ widely.", "An element's sites are numbered in the order in which the structure lists them.", "Wavevectors q are in the reciprocal axes of the conventional cell.", "The remaining notes are on the crystal's structure and ground state.", "The gap in r²SCAN is typically 20 to 30% too narrow, by our tests."], "caution": "Some of these results are doubtful; see the notes after them.", "values": {"conductivity_W_per_m_K": null}, "structure": {"cell": {"a": 6.656, "b": 5.118, "c": 13.144, "beta": 102.64}, "sites": [["Ba", "2e", 0.2152, 0.25, 0.4251], ["Ba", "2e", 0.2742, 0.25, 0.0835], ["La", "2e", 0.2262, 0.25, 0.7384], ["C", "2e", 0.6681, 0.25, 0.372], ["C", "2e", 0.7459, 0.25, 0.0718], ["C", "2e", 0.7856, 0.25, 0.7734], ["O", "2e", 0.611, 0.25, 0.799], ["O", "2e", 0.8083, 0.25, 0.3171], ["O", "2e", 0.8664, 0.25, 0.0086], ["O", "4f", 0.1221, 0.5338, 0.2375], ["O", "4f", 0.3215, 0.5322, 0.8989], ["O", "4f", 0.4016, 0.5309, 0.6039], ["F", "2e", 0.9814, 0.25, 0.5711]], "relaxed_in": "r²SCAN", "starting_structure": "a calculated one from the Materials Project"}, "ground_state": {"method": "r²SCAN", "program": "dft", "energy_above_hull_meV_per_atom": 0, "magnetic_order": "none"}, "notes_on_the_results": {"notes": ["The conductivity isn't settled, since the calculation gives its phonons a mean width of 11.3% of their frequencies, which is too wide for the method, whose limit is 8%. That width may be the method's error, since the crystal has stiff bonds, with phonons up to 1547 cm⁻¹, and where such bonds swing, as in a molecular ion, this method can overstate four-phonon scattering. Without four-phonon scattering, whose calculated rates are unsure once they are so high, the mean width would be 4.6%. The fitted force constants give no imaginary phonon.", "The solution itself came to 1.00 W/(m K), as a mean over directions. That and the figures below may be far off, and count as no values. In our tests, crystals that were too anharmonic mostly came out at 0.4 to 0.9 times their measured conductivities, but CuI at 4 times. The force constants were fitted to the forces in 70 randomly displaced supercells, with Born charges found by perturbation theory with r²SCAN.", "By direction, the solution came to 1.00 W/(m K) along a, 1.11 along b and 0.94 along c, and its principal values are 0.86, 1.04 and 1.11. The lowest lies 28° from the normal to a and b.", "The heat capacity is 2.56 MJ/(m³ K). In displacements as large as classical thermal motion's, the cubic forces are 19% of the harmonic ones. The strongest bonds set that figure, which says little of a loosely held atom. Over all the modes, most of which carry little heat, the phonons' widths are on average 11.3% of their frequencies, and would be 4.6% without four-phonon scattering. Four-phonon collisions make 19% of the scattering of those that carry the heat.", "Half of the heat is carried by phonons below 49 cm⁻¹, and nine tenths below 103, in a spectrum that reaches 1547 and whose widest gap runs from 326 to 675. Half is carried by free paths of over 7.0 nm, in modes that hold 0.59% of the heat capacity. Half is carried by phonons that are faster than 2.3 km/s, and half by those that live longer than 2.5 ps. These medians follow whichever modes still carry the heat, so more scattering can raise them.", "By frequency, in steps of 25 cm⁻¹ from zero, the shares of the heat are 12, 39, 29, 8, 3, 1, 1, 1 and 1%, with 4% above 225. By branch, counted from the lowest at each wavevector, the first 6 carry 23, 27, 15, 5, 11 and 1%, and the other 90 together 18%.", "These are the 8 modes with the largest shares of the heat on this mesh of 147 wavevectors, each with its number of equivalent wavevectors, its frequency, speed and lifetime, and their joint share: branch 3 at q = (1/7, 0, 0), ×2, 38 cm⁻¹, 5.0 km/s, 3.9 ps, 3.4%; branch 2 at q = (1/7, 0, 0), ×2, 18 cm⁻¹, 2.4 km/s, 16 ps, 3.2%; branch 2 at q = (0, 1/7, 0), ×2, 27 cm⁻¹, 3.0 km/s, 7.0 ps, 3.1%; branch 1 at q = (0, 0, 1/3), ×2, 20 cm⁻¹, 2.3 km/s, 12 ps, 2.9%; branch 3 at q = (0, 1/7, 0), ×2, 49 cm⁻¹, 4.4 km/s, 2.7 ps, 2.7%; branch 2 at q = (0, 0, 1/3), ×2, 24 cm⁻¹, 2.8 km/s, 6.9 ps, 2.7%; branch 2 at q = (1/7, 1/7, 0), ×4, 37 cm⁻¹, 2.9 km/s, 3.6 ps, 2.4%; branch 5 at q = (0, 1/7, 1/3), ×4, 63 cm⁻¹, 4.1 km/s, 1.7 ps, 2.3%. The modes nearest Γ also stand for the longer waves that the mesh misses, so their shares, and those of the lowest frequencies, depend on the mesh. The four-phonon rates are sampled at random, so the lifetime and share of a mode that is scattered mostly that way can be far off.", "It would be 18% higher without four-phonon scattering, the same with one isotope of each element, and the same by relaxation times, which treat every collision as resisting the flow. Tunnelling between modes gives 47% of it, or 0.47 W/(m K), which is left out of the shares of the heat above. Our own correction for the longest sound waves, which phono3py's mesh samples poorly, gives 10% of the conductivity. In grains of 100 nm, whose walls scatter every phonon, it is 0.95 W/(m K), or 95% as much. Of the heat in those grains, tunnelling aside, half is carried below 51 cm⁻¹ and nine tenths below 112, and the lowest three branches carry 63%. With the bulk crystal's tunnelling, the conductivity within such a grain is 0.94 W/(m K) along a, 1.06 along b and 0.88 along c. Tunnelling isn't calculated again for the mean values without four-phonon scattering, with one isotope of each element and in grains, but is held at 0.47 W/(m K).", "By the fitted force constants, the lowest optical mode at Γ is 56 cm⁻¹, moving the atoms mostly along a, with 44% of its kinetic energy on La, 26% on Ba (14% on Ba2 and 12% on Ba1) and 24% on O; and the lowest mode of the waves that double the cell, at q = (0, 0, 1/2), is 28 cm⁻¹, moving the atoms mostly along a, with 43% of its kinetic energy on Ba (39% on Ba1), 26% on La and 21% on O. Under 40 cm⁻¹ the fit can be off by tens of cm⁻¹, and can hide a weak instability.", "At 600 K its phonons are strongly damped. Heat then also shifts their frequencies, which is left out, and can change the value by a third or more. The widths and the four-phonon share may be too high, and the conductivity too low, since the crystal has stiff bonds, with phonons up to 1547 cm⁻¹, and where such bonds swing, as in a molecular ion, this method can overstate four-phonon scattering.", "A separate calculation of its harmonic spectrum, by frozen waves, found no imaginary mode at its own wavevectors."]}, "run_times": {"this_property": ["Drawing of randomly displaced supercells: 4 s on 4 vCPUs (Intel Xeon).", "r²SCAN single point, 74 runs: from 8 s (96 atoms, 2 k-points) to 48 s (160 atoms, 6 k-points) on 16 vCPUs, summing to 21 min.", "r²SCAN DFPT permittivity and Born charges with their ground state (32 atoms, 24 k-points, further k-points of its own for the field's response): 18 s on 16 vCPUs (AMD EPYC).", "phono3py and FourPhonon, phonon Boltzmann transport with three-phonon scattering and randomly sampled four-phonon processes, after a fit of force constants to given forces (32 atoms, 147 three-phonon q-points): 9.3 min on 16 vCPUs (Intel Xeon).", "Together these used 8.2 vCPU-hours."]}}